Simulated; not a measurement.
{"formula": "Ba2V3O9", "space_group": "P2_1", "property": "band gap and magnetic moments under pressure", "method": {"name": "r²SCAN+U (U = 1 eV on V), from cells of slightly less and more volume with the shape and atoms relaxed, at 0 K", "program": "dft", "known_error": "In our tests of r²SCAN on nine mostly stiff crystals without moments, the gap's dE/d ln V was on average 1.0 eV from the measured one and its dE/dP 7 meV per GPa, though a soft crystal's error per GPa can be many times that, and those tests say nothing of a magnet's slopes."}, "notes": ["The remaining notes are on the crystal's structure and ground state.", "r²SCAN+U can choose the wrong magnetic order, or give one to a crystal that really has none.", "A U can give moments to a compound with one d electron that really has none, as it does the metal SrVO₃, and VO₂, whose ions really pair."], "caution": "Some of these results are doubtful; see the notes after them.", "values": {"gap_slope_with_pressure_meV_per_GPa": 15.3, "gap_slope_with_log_volume_eV": -0.75, "least_direct_gap_slope_with_log_volume_eV": -0.91, "log_moment_slope_with_log_volume": -0.07, "hydrostatic_bulk_modulus_GPa": 48.9}, "structure": {"cell": {"a": 8.341, "b": 5.884, "c": 9.365, "beta": 114.53}, "sites": [["Ba", "2a", 0.2041, 0, 0.0904], ["Ba", "2a", 0.2041, 0.5313, 0.7327], ["V", "2a", 0.0832, 0.5011, 0.309], ["V", "2a", 0.486, 0.506, 0.1828], ["V", "2a", 0.4772, 0.2287, 0.4909], ["O", "2a", 0.0093, 0.7383, 0.2004], ["O", "2a", 0.0178, 0.2816, 0.1811], ["O", "2a", 0.0169, 0.9645, 0.5716], ["O", "2a", 0.2767, 0.5127, 0.049], ["O", "2a", 0.3223, 0.5054, 0.4252], ["O", "2a", 0.3397, 0.0112, 0.4253], ["O", "2a", 0.3792, 0.99, 0.9078], ["O", "2a", 0.4821, 0.7604, 0.702], ["O", "2a", 0.474, 0.2535, 0.7019]], "relaxed_in": "r²SCAN+U (U = 1 eV on V)", "starting_structure": "a measured one from the Crystallography Open Database"}, "ground_state": {"method": "r²SCAN+U", "program": "dft", "energy_above_hull_meV_per_atom": 0, "band_gap_eV": 1.69, "magnetic_order": "antiferromagnetic"}, "notes_on_the_results": {"notes": ["With 2% less and more volume (steps of 0.02 in ln V), and the shape and atoms relaxed, in the same magnetic order, the pressure changes by +1.00 and −0.96 GPa, which is a bulk modulus of 48.9 GPa. Each 1% of volume changes a by 0.76%, b by −0.02% and c by 0.33%, and the angles too.", "The r²SCAN+U gap changes by +16 meV when squeezed and by −14 meV when stretched, so dE/d ln V is −0.75 eV and dE/dP is 15.3 meV per GPa.", "The least direct gap changes by +19 meV when squeezed and by −18 meV when stretched, so its dE/d ln V is −0.91 eV and its dE/dP is 18.7 meV per GPa.", "The integral of the spin density's size, which is 0.09 μB per atom, changes by +0.17% when squeezed and by −0.12% when stretched, so d ln m/d ln V is −0.07.", "A slope of under 1 eV in the volume is within the method's error, so even its sign is unsure.", "The remaining notes are on the crystal's structure and ground state.", "In rougher runs, whose k-points may differ, another magnetic order has nearly the lowest one's energy, and a gap in r²SCAN+U that is about 0.4 eV narrower."]}, "run_times": {"this_property": ["r²SCAN+U relaxation in a fixed cell, 7 runs (28 atoms, 96 k-points, spin-polarised): from 8.1 min (6 steps) to 21 min (10 steps) on 16 vCPUs, summing to 1.7 h.", "r²SCAN+U single point with band energies, 3 runs (28 atoms, 96 k-points, bands at 53 k-points, spin-polarised): 2.8 to 3.5 min each on 16 vCPUs, summing to 9.2 min.", "Together these used 30 vCPU-hours."]}}